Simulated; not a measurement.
{"formula": "Ca2Hf7O16", "space_group": "R-3", "property": "large polarons", "method": {"name": "r²SCAN, by Fröhlich's model and Feynman's solution of it, from the band masses, the Born charges and the vibrations at Γ", "program": "dft", "known_error": "In our tests on six simple semiconductors and halides, the electrons' coupling lay within 20% of the value that follows from measurements in five (listed by Devreese, arXiv:cond-mat/0004497) and was half of it in CuCl (whose measured phonon we took from memory), and holes, edges of d or f bands and compounds of Pb, Bi or Po weren't tested."}, "notes": ["Spin–orbit coupling is left out. Where an edge is made of the levels of Hf, other than s levels, it can change that carrier's mass severalfold, and the other values change with the mass.", "Masses are in electron masses, at the polar phonons' energy from each band edge, and α is the Fröhlich coupling. The model leaves out short-range forces, which can trap a carrier whatever its α.", "Here k is in the reciprocal vectors of the cell that is given.", "The remaining notes are on the crystal's structure and ground state.", "The gap in r²SCAN is typically 20 to 30% too narrow, by our tests."], "structure": {"cell": {"a": 6.327, "c": 26.355}, "sites": [["Ca", "6c", 0, 0, 0.3333], ["Hf", "3a", 0, 0, 0], ["Hf", "18f", 0.0016, 0.3725, 0.8859], ["O", "6c", 0, 0, 0.238], ["O", "6c", 0, 0, 0.4263], ["O", "18f", 0.0077, 0.2882, 0.9596], ["O", "18f", 0.0135, 0.2877, 0.1361]], "relaxed_in": "r²SCAN", "starting_structure": "a calculated one from the Materials Project"}, "values": {"electron_frohlich_coupling": 5.84, "electron_polaron_binding_meV": null, "electron_polaron_mass_m_e": null, "hole_frohlich_coupling": 5.27, "hole_polaron_binding_meV": 433, "hole_polaron_mass_m_e": null, "mean_longitudinal_polar_phonon_meV": 76}, "ground_state": {"method": "r²SCAN", "program": "dft", "energy_above_hull_meV_per_atom": 3, "magnetic_order": "none"}, "notes_on_the_results": {"notes": ["ε∞ is 4.24 and ε₀ is 18.5, and 1/ε∞ − 1/ε₀, as a mean over directions, is 0.182. The longitudinal polar modes that screen most lie between 55 and 92 meV.", "Electrons, at a point near k = (0.57, −0.37, 1.07): the conductivity mass is 5.0, and α uses ⟨√m⟩² = 5.6. Summed over the polar modes, α is 5.84, and with a mean phonon of 76 meV the length √(ħ/2mω) is 3.0 Å. The polaron is bound by 492 meV, and its mass is 42. With the band's anisotropy, the coupling adds to the polaron's mass, to first order, as α = 7.16 would in a round band. By direction and band, the masses run from about 2.4 to 17 or more, so one mass stands for them only roughly. The polaron's binding and mass count as no value, since so strongly coupled a carrier may well trap itself and hop, which a large polaron's model doesn't describe. Another valley at Γ, 0.06 eV further from the gap, is left out.", "Holes, at the zone-boundary point k = (0, 0, 1.5): the conductivity mass is 4.4, and α uses ⟨√m⟩² = 4.6. Summed over the polar modes, α is 5.27, and with a mean phonon of 76 meV the length √(ħ/2mω) is 3.3 Å. The polaron is bound by 433 meV, and its mass is 27. With the band's anisotropy, the coupling adds to the polaron's mass, to first order, as α = 6.30 would in a round band. By direction and band, the masses run from about 2.8 to 19 or more, so one mass stands for them only roughly. The polaron's mass counts as no value, since at so strong a coupling it rises steeply with any error in α, and the carrier may trap itself.", "Each band within 0.12 eV of an edge is calculated out to 0.4 Å⁻¹ from it, and interpolated smoothly between the calculated directions. The conductivity mass is from the carriers' mean squared speed in those bands, by Boltzmann's weights. Their kT is set to two fifths of the phonons' energy, so that a parabolic band's current would be carried at that energy.", "For the coupling and the range of masses, a band is taken as a parabola in each direction, which understates α and the polaron's mass where it flattens further out. Where it doesn't reach the phonons' energy, the parabola is fitted where it comes nearest to that, and is rough. In the coupling, a split-off band counts by its Boltzmann factor at 300 K, or is left out if it's over 0.04 eV away and flat in some direction. A polaron's mass is the conductivity mass times the factor that Feynman's whole solution gives for the ellipsoid that best fits its band."]}, "run_times": {"this_property": ["r²SCAN DFPT Γ-point phonons, permittivity and Born charges with their ground state (25 atoms, 32 k-points, 32-point k-mesh for the field's response in a reduced basis): 8.9 min on 16 vCPUs (AMD EPYC).", "r²SCAN single point with band energies, 2 runs (25 atoms, 32 k-points): 21 s (bands at 77 k-points) and 40 s (bands at 393 k-points) on 16 vCPUs.", "r²SCAN single point with band energies, 3 runs (25 atoms, 32 k-points): from 18 s to 26 s (both of those: bands at 3 k-points) on 4 vCPUs (Intel Xeon), summing to 68 s.", "Together these used 2.7 vCPU-hours."]}}